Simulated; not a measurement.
{"formula": "Lu3NiRh2", "space_group": "P4/mmm", "property": "plasma frequency and Fermi velocity", "method": {"name": "r²SCAN", "program": "The DFT code and BoltzTraP2 26.3.1", "known_error": "In our tests on 28 metals, its plasma frequencies missed the measured ones by 13% in the median and were mostly too high, most of all in the magnets Fe and FeSn, at 1.7 and 2.6 times the measured."}, "notes": ["BoltzTraP2 interpolated the bands from 1125 irreducible k-points. The sums over the Fermi surface are at 300 K, without spin–orbit coupling. The plasma frequency is Drude's, unscreened. All electrons are taken to have one mean free path λ, which isn't calculated. Correlations that make electrons heavier are left out."], "structure": {"cell": {"a": 3.297, "c": 10.06}, "sites": [["Lu", "1a", 0, 0, 0], ["Lu", "2g", 0, 0, 0.337], ["Ni", "1d", 0.5, 0.5, 0.5], ["Rh", "2h", 0.5, 0.5, 0.1691]], "relaxed_in": "r²SCAN", "starting_structure": "a calculated one from the Alexandria database"}, "values": {"plasma_frequency_eV": 4.88, "rms_fermi_velocity_1e5_m_per_s": 5.99, "resistivity_times_mean_free_path_1e-16_ohm_m2": 13.3, "lowest_plasma_frequency_eV": 4.23, "highest_plasma_frequency_eV": 5.97, "resistivity_times_mean_free_path_along_best_axis_1e-16_ohm_m2": 9.76, "resistivity_times_mean_free_path_along_worst_axis_1e-16_ohm_m2": 16.1}, "ground_state": {"method": "r²SCAN", "program": "dft", "energy_above_hull_meV_per_atom": 20, "magnetic_order": "none"}, "notes_on_the_results": {"notes": ["The plasma frequency is 4.23 eV in the ab plane and 5.97 along c, with a root mean square of 4.88. On their own k-mesh, these sums have 0.46 states per eV and atom at the Fermi level.", "The resistivity times λ is 16.1 × 10⁻¹⁶ Ω m² in the ab plane and 9.76 along c, with a harmonic mean of 13.3."]}, "run_times": {"this_property": ["r²SCAN single point with band energies, 5 runs (6 atoms, 392 k-points): from 18 s (bands at 84 k-points) to 49 s (bands at 320 k-points) on 4 vCPUs (Intel Xeon), summing to 2.7 min.", "r²SCAN single point with band energies, 3 runs (6 atoms, 392 k-points): from 13 s (bands at 563 k-points) to 17 s (bands at 562 k-points) on 16 vCPUs (Intel Xeon), summing to 44 s.", "BoltzTraP2, band interpolation and Boltzmann transport, 4 runs (6 atoms, 5 bands): from 8 s (192 irreducible k-points) to 17 s (1,125 irreducible k-points) on 4 vCPUs (AMD EPYC), summing to 52 s.", "Together these used 26 vCPU-minutes."]}}